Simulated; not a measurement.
{"defect": "a dangling bond on Si, backed by two N and one O", "passivant": "P in place of the Si", "place": "1.9 Å into the amorphous Si₄O₅N₂ from interface 1, Si(001) under Si₄O₅N₂", "stack": "Si₄O₅N₂ on Si(001)", "series": ["one dangling bond's passivants (at H150, a dangling bond on Si, backed by two N and one O) in a stack of Si₄O₅N₂ on Si(001), by the passivant", "P in place of the Si on the dangling bonds in a stack of Si₄O₅N₂ on Si(001)"], "model": "The clean cell has 236 atoms and is 11.5 × 11.5 Å in the plane. It repeats 18 Å of Si and 11 Å of amorphous Si₄O₅N₂, with no vacuum. In the plane the Si has r²SCAN's lattice constant (a = 5.444 Å). The film is one small, fully bonded network of about 2.4 g/cm³, which stands in for the glass. The channel's atoms with one, two and three bonds to O or N number 4, 4 and 1 at interface 1, and 4, 5 and 3 at interface 2. The cell is one of 48 networks that were annealed by switching bonds under a model of springs, with six H atoms on chosen sorts of site. The learned potential PET-MAD relaxed the lowest, and r²SCAN chose among eight for a low energy, a clean gap, a small field in the channel and a usual density. The cell was aged until 47 anneals and pushes with PET-MAD proposed nothing that r²SCAN put 0.01 eV lower. r²SCAN then relaxed its atoms and its period. A real interface has many local structures, and this is only one.", "method": "Plane-wave PAW DFT in our DFT code, with waves that fade out about a cutoff of 510 eV and end at 561, the one k-point (¼, ¼, ¼) and 0.01 eV of Gaussian smearing. The meta-GGA r²SCAN and the screened hybrid HSE06 each relaxed all the atoms, at a fixed lattice. The learned potential PET-MAD, which knows no charge, relaxed 12 starts of the bare defect and 14 with the passivant, and proposed their forms. Rough neutral single points, and then the relaxed states' orbitals, suggested which charges could be stable with the Fermi level between about -1.6 and 2.7 eV on HSE06's scale below. No charge past ±4 was tried, nor past ±2 in a cell that differs from the clean one only by an O atom or an added H. r²SCAN relaxed the likeliest forms, and any that were built by rule, with the charge +1, 0 or −1 when bare and 0, −1 or −2 with the passivant. HSE06 relaxed the lowest of them, and further starts. Each charge's lowest state was then solved again with a free spin and a search for lower electronic states. A charge counts only if it stays at the defect, and its periodic images are removed by this study's own solution of Komsa and Pasquarello's model for layered dielectrics. The single points are only of the charges that HSE06 holds. So small a cell can't show a shallow level. A layer's band edges are calculated apart, in the same functional on a k-mesh, and lined up by the potential at its inner atoms. They are the bulk material's, and lack a thin layer's confinement, though a monolayer's are those of the lone sheet. A crystal's have r²SCAN's shift from spin–orbit coupling, which nothing else has, and a glass's lie in the tails of its bands. No energy has vibrations or temperature.", "known_errors": "Against 10 measured activation energies of H₂'s reaction with dangling bonds and of the H's loss, with zero-point terms, HSE06 was 0.35 eV off on average (16% of their size). That missed our marks, but beat predicting no change between like cases. The others' mean misses were: HISS 0.36 eV (17%), r²SCAN 0.39 eV (18%). At the Si and Ge of a channel, its barriers counted from H₂ in the gas were on average 0.33 eV too low (21%), and its energies to free an H atom 0.48 eV too high (18%). Some of the measured barriers count from H₂ dissolved in the oxide, which could move that first error by 0.1 eV (6%) either way. Those are all in Si, SiGe, SiC or SiO₂, and no other material's, passivant's or step's energy was checked. r²SCAN's anharmonic X–H stretches were on average 2.6% from 12 measured ones, some of them on free surfaces. That failed our check, as it did no better between like cases than predicting no change. Against 10 measured levels of dangling bonds at Si and SiC under SiO₂, HSE06 was 0.58 eV off on average (28% of the gap). That failed our check, as it did no better between like cases than predicting no change. On Si its +1/0 levels were on average 0.31 eV too low (28%), and its 0/−1 levels 0.13 eV too high (12%). On SiC those of a C adatom over a second-layer C, which may not be the measured centre, were 2.01 eV too high (62%). Against 46 measured levels of main-group defects in bulk crystals, placed in the middle of such stacks' channels, HSE06 gave a value for 43, and was 0.13 eV off on average (7% of the gap). That missed our marks, but beat predicting no change between like cases. Against 24 measured levels of transition metals placed likewise, HSE06 was 0.18 eV off on average (13% of the gap). That passed our check. Against 9 measured levels in insulators, which are less surely assigned, HSE06 gave a value for 7, and was 0.54 eV off on average (8% of the insulator's calculated gap), mostly too low. That missed our marks, but beat predicting no change between like cases. Against 36 measured valence offsets at insulators, HSE06 was 0.73 eV off on average (36% of their size), mostly too low. That missed our marks, but beat predicting no change between like cases. HSE06's isotropic hyperfine couplings were a median of 22% from 9 measured ones. That missed our marks, but beat predicting no change between like cases. A 4×4 k-mesh moved r²SCAN's formation energies of seven defects by up to 0.03 eV (about 1%) in a stack on Si that is 12 Å wide, and a Si vacancy's by 0.18 eV (about 5%) in one of 11 Å. The search for forms had one round unless the method says two, and it can miss a lower one, above all in a glass. After one round, a harder search put some charge over 0.1 eV lower in r²SCAN in 18 of 70 random defects, by 0.55 eV on average (19% of those formation energies) and up to 1.3. After two, a third round did so in 8 of 50 others, by 0.47 eV on average (23% of those formation energies) and up to 1.0. A state with fewer than two unpaired electrons had our DFT code's light search for lower electronic states, and its standard one lowered none of 180 such states. In 139 defects, VASP's r²SCAN levels on the same structures differed by 0.02 eV on average (0.8% of the first layer's HSE06 gap). In 73 cases drawn at random, a wider search from another seed found a passivated form over 0.1 eV lower in r²SCAN for 21, by up to 3.44 eV (74% of its binding energy). In 69 cases, VASP's r²SCAN binding energy on the same structures differed by 0.03 eV on average (0.5%).", "notes": ["Bare: The defect may have further levels in its own layer's wider gap, since a charge whose orbital lies in the bands of Si can't be kept on it here.", "Bare: At a level outside the gap of Si, one of the two charges would in time give its carrier to those bands. It stays at the defect here, since this thin cell's gap is wider or its own atoms hold it.", "With the passivant: Other charges were tried only in r²SCAN, which gave none that HSE06 took up. This cell can't show a shallow level.", "With the passivant: The defect may have further levels in its own layer's wider gap, since a charge whose orbital lies in the bands of Si can't be kept on it here."], "conventions": "Edges, levels and orbitals count from each functional's own valence edge of Si, where that layer comes nearest to the bare defect. A built-in field makes that edge vary with depth, which moves any energy that changes the charge. A binding energy is what it takes to remove the passivant, and a reaction energy is negative where passivation gives energy off. A solid element has its r²SCAN structure, a dense k-mesh, and no spin unless it's Cr, Mn, Fe, Co or Ni. An energy at an edge or at mid-gap has the Fermi level there in Si, and each defect in its lowest held charge. Atoms keep their numbers in the clean stack, added ones follow those, and z runs across the layers. Each near atom is at its periodic image nearest the defect, so a bond may cross the cell's edge. An IAO charge is an atom's charge in our DFT code's intrinsic atomic orbitals.", "band_edges_eV": {"HSE06": {"Si": {"valence": 0.0, "conduction": 1.13}, "amorphous Si₄O₅N₂": {"valence": -2.43, "conduction": 3.57}}, "HISS": {"Si": {"valence": 0.0, "conduction": 1.41}, "amorphous Si₄O₅N₂": {"valence": -2.76, "conduction": 4.1}}, "TASK": {"Si": {"valence": 0.0, "conduction": 1.0}, "amorphous Si₄O₅N₂": {"valence": -2.32, "conduction": 4.3}}, "r²SCAN": {"Si": {"valence": 0.0, "conduction": 0.76}, "amorphous Si₄O₅N₂": {"valence": -2.04, "conduction": 3.0}}, "G₀W₀ from HSE06, in the bulk crystal, on HSE06's scale, with no like correction to the defect's levels": {"known_error": "G₀W₀'s edges aren't shown to be better than the hybrids'. It has no vertex terms or vibrations, its gap of Si is 1.41 eV, or 26% over the 1.12 measured at room temperature, and a start from r²SCAN made seven crystals' gaps 6 to 15% narrower.", "Si": {"valence": -0.55, "conduction": 0.86}}}, "reaction_energy_at_mid-gap_eV": {"exchanging atoms with black P and Si": {"HSE06": 1.15, "HISS": 1.27, "r²SCAN": 1.08}}, "effect on the gap of Si": {"bare, it has the charge +1 across the gap, as a fixed charge or an ionised donor; with the passivant, it is neutral across the gap": ["HSE06"], "bare, it has a deep level in the gap; with the passivant, it is neutral across the gap": ["HISS", "r²SCAN"]}, "lowest_held_charges_as_the_Fermi_level_rises_through_that_gap": {"bare": {"HSE06": ["+1"], "HISS": ["+1", "0"], "TASK": ["+1", "0"], "r²SCAN": ["+1", "0"]}, "passivated": {"HSE06": ["0"], "HISS": ["0"], "r²SCAN": ["0"]}}, "charge_transition_levels_eV": {"bare": {"+1/0": {"HSE06": 1.13, "HISS": 1.29, "TASK": 0.68, "r²SCAN": 0.69}, "0/−1": {"HSE06": 1.59, "HISS": 1.98, "TASK": 1.59, "r²SCAN": 1.36}}, "passivated": "No deep level was found."}, "agreement_of_the_functionals": {"all_give_the_reaction_with_the_elements_one_sign": true, "all_give_one_effect_on_the_gap": false}, "bare_at_mid-gap_in_HSE06": [{"charge": "+1", "net_spin_moment_mu_B": 0, "atoms": [{"atom": "Si149", "bonds_angstrom": {"O197": 1.597, "N126": 1.69, "N128": 1.751, "N131": 1.891}, "bond_angles_degrees": [86.8, 87.5, 114.0, 119.5, 120.1, 120.6], "iao_charge": 1.62, "iao_charge_in_the_clean_stack": 1.38}], "new_bonds_angstrom": {"N131–Si149": 1.89}, "largest_move_of_a_host_atom_angstrom": {"within 5 Å": 0.8, "beyond": 0.16}, "included_correction_for_periodic_images_eV": 0.1}], "passivated_in_HSE06": [{"charge": "0", "net_spin_moment_mu_B": 0, "atoms": [{"atom": "P237", "bonds_angstrom": {"O197": 1.614, "N126": 1.73, "N128": 1.783}, "bond_angles_degrees": [101.0, 101.3, 107.0], "iao_charge": 1.11}], "new_bonds_angstrom": {"N126–P237": 1.73, "N128–P237": 1.78, "O197–P237": 1.61}, "largest_move_of_a_host_atom_angstrom": {"within 5 Å": 0.19, "beyond": 0.05}, "included_correction_for_periodic_images_eV": 0.0, "near_atoms_angstrom": {"P237": [0.0, 0.0, 0.0], "O197": [-0.56, -0.12, -1.51], "N126": [0.75, 1.56, -0.04], "N128": [1.43, -1.06, 0.11], "O196": [1.02, -0.43, 2.57], "Si175": [-0.04, 2.64, 1.04], "Si179": [1.96, -1.42, 1.71], "Si178": [2.64, -1.03, -1.08], "Si165": [2.34, 1.86, -0.63], "O215": [-1.64, 2.63, 0.78], "N131": [2.75, 0.57, -1.65], "Si111": [-1.19, -0.28, -3.04], "O218": [0.26, 2.15, 2.57], "Si161": [0.14, 0.71, 3.29], "O190": [-1.44, 0.34, 3.34], "O205": [-1.0, -3.14, -1.67], "N136": [2.24, -1.64, -2.61]}}], "charges_tried_and_not_held_with_the_passivant": {"r²SCAN": {"−1": "an electron lay in the stack's own empty states, wholly or in part", "−2": "an electron lay in the stack's own empty states, wholly or in part"}}, "run_times": ["r²SCAN relaxation in our DFT code, 10 runs (235 to 236 atoms): 57 to 413 s each on 16 vCPUs (AMD EPYC, AMD EPYC 9755, Intel Xeon 6975P-C).", "search of the defect's forms with the learned potential PET-MAD, 2 runs (235 atoms): 191 to 239 s each on 16 vCPUs (AMD EPYC).", "r²SCAN single point with a search for lower states in our DFT code, 5 runs (235 to 236 atoms): 83 to 105 s each on 16 vCPUs (AMD EPYC, AMD EPYC 9R45).", "r²SCAN rough single points on the proposed forms in our DFT code, 3 runs (235 atoms): 28 to 114 s each on 16 vCPUs (AMD EPYC, Intel Xeon 6975P-C).", "HSE06 relaxation in our DFT code, 4 runs (235 to 236 atoms): 187 to 614 s each on 16 vCPUs (AMD EPYC, Intel Xeon).", "HSE06 single point with a search for lower states in our DFT code, 4 runs (235 to 236 atoms): 28 to 40 s each on one H200.", "HSE06 relaxation in our DFT code (235 atoms): 16 s on one H200.", "HISS single point with a search for lower states in our DFT code, 4 runs (235 to 236 atoms): 48 to 57 s each on one H200.", "TASK single point with a search for lower states in our DFT code, 4 runs (235 to 236 atoms): 86 to 137 s each on 16 vCPUs (AMD EPYC).", "HSE06 single point with a search for lower states in our DFT code (235 atoms): 1,232 s on 32 vCPUs (AMD EPYC 9755).", "HISS single point with a search for lower states in our DFT code (235 atoms): 670 s on 32 vCPUs (Intel Xeon)."]}